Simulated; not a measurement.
{"formula": "Zr4C3As", "space_group": "P6_3/mmc", "property": "optical response and colour of a metal", "method": {"name": "r²SCAN", "program": "dft", "known_error": "In our tests on 21 metals, its reflectance near 633 nm missed the measured one by 4 percentage points in the median, but by 19 to 28 in copper, TiN and AuAl₂, and in an earlier test by 38 in VN."}, "notes": ["The spectrum is that of independent particles, without local fields or spin–orbit coupling. The free electrons' damping isn't calculated, but taken as 0.1 eV. The transitions between bands are smeared by 0.1 eV, and their lifetimes, which would smooth peaks and dips, are left out.", "A reflectance is a flat surface's at normal incidence, and the colour is that of its mirror reflection in daylight. They and ε are means over polarisations. The film is free-standing and has that mean ε, and the sunlight is AM1.5G. The sphere is far smaller than the wavelength, and a value for a range is a mean over photon energy. The dip is the lowest clear local minimum from 390 to 750 nm, and its place is only rough.", "The lowest plasmon is taken as the first energy at which ε₁ rises through zero with an ε₂ under 2, or under 5 if that zero is sharp. The strongest peak of energy loss can lie far higher. Over 8 eV ε₁ often grazes zero, so the plasmon can be many eV wide, and another zero could have counted. Its energy hasn't been tested against measurement."], "values": {"unscreened_plasma_energy_of_free_electrons_eV": 3.81, "least_unscreened_plasma_energy_over_polarisations_eV": 1.94, "polarisation_of_plasmon_and_onset": "across c", "lowest_plasmon_eV": 19.75, "interband_onset_eV": null, "reflectance_percent": {"450 nm": 42, "550 nm": 41, "633 nm": 39, "650 nm": 39}, "permittivity_at_633_nm": {"ε1": 5.1, "ε2": 12}, "dip_in_reflectance": {"wavelength_nm": 640, "reflectance_percent": 39}, "interband_ε2": {"0.5 eV": 16, "0.75 eV": 18, "1 eV": 22, "1.25 eV": 38, "1.5 eV": 20, "2 eV": 12, "3 eV": 13, "5 eV": 9.2}, "colour_CIELAB": {"L*": 70, "a*": -1, "b*": -2, "C*": 2}, "sunlight_absorbed_by_an_opaque_piece_percent": 50, "daylight_through_a_10_nm_film_percent": 33, "width_of_hyperbolic_range_eV": 0.36, "absorption_of_a_small_sphere_in_water_um2_per_um3": {"400 to 700 nm": 14, "700 to 1350 nm": 6.6}, "mean_interband_ε2_from_800_to_2500_nm": 23}, "structure": {"cell": {"a": 3.412, "c": 23.389}, "sites": [["Zr", "4e", 0, 0, 0.1676], ["Zr", "4f", "1/3", "2/3", 0.0557], ["C", "2a", 0, 0, 0], ["C", "4f", "1/3", "2/3", 0.6174], ["As", "2c", "1/3", "2/3", 0.25]], "relaxed_in": "r²SCAN", "starting_structure": "a calculated one from the Open Quantum Materials Database"}, "ground_state": {"method": "r²SCAN", "program": "dft", "energy_above_hull_meV_per_atom": 2, "magnetic_order": "none"}, "notes_on_the_results": {"notes": ["The free electrons' plasma energy is 3.81 eV (4.5 across c and 1.9 along c). The plasmon is given for light polarised across c, where the crystal conducts best. That polarisation's ε₁ first rises through zero at 0.93 eV, but with an ε₂ of 14 that is too damped to count as a plasmon. The lowest zero that is sharp, or has little loss, is the plasmon at 19.75 eV.", "Up to 8 eV, the mean ε₂ of the transitions between bands has a local peak of 40 at 1.3 eV. For light polarised across c, the ε₂ of the transitions between bands is already over 1 at 0.3 eV, the lowest energy that is looked at, so no onset is given. A clear window, in which it stays under 1 just above the plasmon, is looked for only where the plasmon lies under 5 eV.", "At 633 nm, by axis, ε is 4.3 + 9.2i across c and 6.8 + 17i along c. Depending on the polarisation, it reflects 35% across c and 46% along c, a contrast of 11 points.", "Between 0.5 and 5 eV, a small sphere of it in water absorbs with its most prominent peak at 1.76 eV, where its cross-section for each volume is 15 μm² per μm³ and ε is −0.73 + 9.4i for the polarisation that absorbs most. By 5 eV that cross-section has risen further, to 47. The sphere's plasmon needs ε₁ near −3.5 and a small ε₂.", "From 0.35 eV to 0.71 eV the crystal is hyperbolic: ε₁ is negative for one polarisation and positive for another, and in both larger in size than ε₂. The loss matters least at 0.40 eV, where ε is −85 + 47i across c and 22 + 11i along c. Its lower end is set by the positive ε₁, and just beyond it ε is 12 + 14i along c. Its upper end is set by the negative ε₁, and just beyond it ε is −18 + 18i across c."]}, "run_times": {"this_property": ["r²SCAN single point with independent-particle optics (16 atoms, 338 k-points, 189 bands, k·p interpolation between the k-points): 2.6 min on 4 vCPUs (AMD EPYC)."]}}